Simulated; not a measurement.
{"property": "binding energies and charge levels of a defect pair", "host": "wurtzite GaN", "formula": "GaN", "space_group": "P6_3mc", "defect": "Sn on a site of Ga next to Zn on a site of Ga", "symbol": "Sn_Ga–Zn_Ga", "method": "The defects' values and the gaps are calculated by DFT, and not measured. The main ones are the hybrid HSE06's, with r²SCAN's beside them where those were obtained. The program is the DFT code, a plane-wave PAW code, at 420 eV, with one mean-value k-point in each supercell. In every functional the cell is held at r²SCAN's lattice, and the host's sites and the distances between them are r²SCAN's. At each charge r²SCAN relaxed many starts in the small cell (sites, bonds made or broken, spins and random moves), and the best of those in the main cell. HSE06 then relaxed the best few at the charges that might be stable, with further starts where a carrier might settle on one atom. Charged cells have Kumagai and Oba's correction (Phys. Rev. B 89, 195205), by our own code, with the static permittivity. Band edges are the perfect crystal's in the same functional, a hybrid's from a coarse mesh plus r²SCAN's change to a fine one, and they aren't shifted to the measured gap. As a check of the size, r²SCAN's lowest structures were relaxed again in the large cell. There is no spin–orbit coupling, dispersion term or vibrational energy. Each run's spin is collinear and fixed. Open shells with no net spin were tried only on dangling bonds in a covalent crystal, or where some moments had turned over by themselves. Holes on separate anions were mostly tried only with parallel spins, so their net spin is undecided.", "known_error": "Against 60 measured levels of pairs, most of them in Si and none a deep one in an oxide, this method's HSE06 missed by 0.09 eV on average and by at most 0.42, so close levels or spins may be in the wrong order, and 14 of the 60 came out metastable or at or beyond a band's edge. Against 18 measured binding energies HSE06 missed by 0.21 eV on average and by at most 0.74, nearly always binding too strongly. Other functionals' values weren't checked against measurements. Levels in wide-gap oxides and nitrides are probably less sure, since they move with the share of exact exchange. The large cell moved about 95% of r²SCAN's levels and bindings by 0.09 eV or less, though it tends to move a layered host's further. Searching 61 defects again, with three times the random moves, found a lower state in HSE06 for 5 of them, by 0.2 to 0.5 eV, and at 7 of 183 stable charges.", "definitions": "The two parts are nearest neighbours of their kinds of site, and an interstitial lies beside its partner or on an atom beside it. A binding energy is the separate parts' energy less the pair's, so it's positive where they attract. At a fixed charge the parts share it in the cheapest way that their counted states allow, which may leave a hole (h⁺) or an electron (e⁻) to the crystal. At a given Fermi level each has its own stable charge, and electrons come and go at that level. A neutral defect is the lowest of its neutral state and its charged ones with their carriers given to the crystal, at the band's edge or self-trapped. Each charge has the lowest sites, shape and spin that were found for it, so a level may join states on unlike sites. Levels are thermodynamic. Stable charges, structures and unlabelled values are HSE06's. A level at or just beyond an edge is of a localised state, and may lie inside the real gap, above all where HSE06's is too narrow. Another functional's values are for the same charges, from its own valence band, and may lie outside its own gap. They're left out where no such state was obtained in it, or its lowest isn't counted. A state isn't counted if a carrier has over 30% of its weight spread on the far half of the atoms, so shallow, hydrogen-like levels are missing, and such a donor or acceptor shows as charged across the gap. Nor is one in which the host breaks down at an extreme charge, by joining its anions with more holes than the parts bring or by further atoms leaving their sites, though most that have a milder charge's shape do count, as do most pairs with v_O at +2. Such states weren't searched in full. A state's energy is its cell's less the perfect cell's, with its electrons exchanged at the valence band's top and no reservoir for its atoms. Its nearest atoms are in Å from its middle. An atom's moment is the spin in its share of the cell, which can be a neighbour's dangling bond's. A small v is a vacancy.", "notes_with_values_in_HSE06_unless_they_name_another_method": [], "band_gap_eV": {"HSE06": 3.2, "r2SCAN": 2.35}, "binding_energies": {"at_fixed_charge": [{"reaction": "Sn_Ga(+1) + Zn_Ga(-1) → Sn_Ga–Zn_Ga(0)", "binding_eV": {"HSE06": 0.49, "r2SCAN": 0.48, "r2SCAN_in_the_large_cell": 0.48}}], "by_fermi_level_in_HSE06": [{"fermi_level": "the valence band's top", "reaction": "Sn_Ga(+1) + Zn_Ga(0) + e⁻ → Sn_Ga–Zn_Ga(0)", "binding_eV": {"HSE06": 0.15}}, {"fermi_level": "mid-gap", "reaction": "Sn_Ga(+1) + Zn_Ga(-1) → Sn_Ga–Zn_Ga(0)", "binding_eV": {"HSE06": 0.49}}, {"fermi_level": "the conduction band's bottom", "reaction": "Sn_Ga(+1) + Zn_Ga(-1) → Sn_Ga–Zn_Ga(0)", "binding_eV": {"HSE06": 0.49}}], "between_neutral_defects_in_HSE06": {"binding_eV": {"HSE06": 3.35}, "with_their_carriers_in_the_crystal": ["Sn_Ga(+1)"]}, "further_apart_in_r2SCAN": {"charge": 0, "about": "Some pairings beyond nearest neighbours, on the nearest pair's kinds of site, each relaxed once at its spin, with no search. A negative energy means that it's bound more strongly.", "pairings": [{"sites_apart_Å": 4.5, "energy_above_the_nearest_pair_eV": {"r2SCAN": 0.14}}, {"sites_apart_Å": 4.5, "energy_above_the_nearest_pair_eV": {"r2SCAN": 0.15}}]}}, "stable_charges_in_HSE06": [0], "charge_transition_levels": [], "parts_alone": {"Sn_Ga": {"stable_charges_in_HSE06": [1], "charge_transition_levels": []}, "Zn_Ga": {"stable_charges_in_HSE06": [0, -1], "charge_transition_levels": [{"transition": "(0/-1)", "above_valence_band_eV": {"HSE06": 0.34, "r2SCAN": 0.2, "r2SCAN_in_the_large_cell": 0.19}, "below_conduction_band_in_HSE06_eV": 2.86}]}}, "states": [{"method": "HSE06", "charge": 1, "stable_for_fermi_levels_eV": null, "net_spin_μB": 1, "structure": "One Sn lies on a 4-fold site of Ga, with 4 N at 2.02 to 2.05 Å. One Zn lies on a 4-fold site of Ga, with 4 N at 1.96 to 2.13 Å. Those two atoms are 3.17 Å apart. Its largest moments, in μB, are 0.48 on N.", "energy_eV": {"HSE06": -1777.426}, "of_which_Kumagai_Oba_correction_eV": 0.213}, {"method": "HSE06", "charge": 0, "stable_for_fermi_levels_eV": [0.0, 3.2], "net_spin_μB": 0, "structure": "One Sn lies on a 4-fold site of Ga, with 4 N at 2.01 to 2.04 Å. One Zn lies on a 4-fold site of Ga, with 4 N at 2.00 to 2.05 Å. Those two atoms are 3.23 Å apart.", "energy_eV": {"HSE06": -1777.472}, "of_which_Kumagai_Oba_correction_eV": 0, "nearest_atoms": ["Sn -0.81 0.47 -1.31", "Zn 0.81 -0.47 1.31", "N 0.78 -0.45 3.32", "N -0.89 0.51 0.70", "N 2.43 0.51 0.60", "N 0.77 -2.35 0.60", "N 0.85 -0.49 -2.00", "N -2.48 -0.49 -2.00", "N -0.82 2.40 -2.00"]}], "search": {"charges_tried": [-2, -1, 0, 1, 2], "r2SCAN_relaxations_in_the_small_cell": 267, "r2SCAN_relaxations_in_the_main_cell": 14, "HSE06_relaxations": 6}, "host_crystal": {"lattice": "relaxed in r²SCAN", "primitive_cell_Å": ["3.1830 0.0000 0.0000", "-1.5915 2.7566 0.0000", "0.0000 0.0000 5.1833"], "atoms_Å": ["Ga 0.0000 1.8377 0.0001", "Ga 1.5915 0.9189 2.5917", "N 0.0000 1.8377 1.9530", "N 1.5915 0.9189 4.5447"], "static_permittivity_in_r2SCAN_xx_yy_zz": [9.6, 9.6, 10.6], "supercells": {"small": {"atoms": 72, "nearest_image_Å": 9.9}, "main": {"atoms": 156, "nearest_image_Å": 12.6, "matrix": [[3, -1, 1], [-2, -3, 2], [1, -2, -2]], "k_point": [0.23, 0.27, 0.25]}, "large": {"atoms": 312, "nearest_image_Å": 16.4}}}, "run_times": ["search of many r²SCAN relaxations, four at a time, in the small cell, 9 runs (72 atoms): 680 to 1,262 s each on 16 vCPUs (AMD EPYC, Intel Xeon).", "r²SCAN relaxation, in the main cell, 19 runs: 49 to 199 s each on 8 vCPUs (AMD EPYC).", "HSE06 band edges, in the primitive cell (4 atoms): 11 s on 32 vCPUs (AMD EPYC).", "r²SCAN band edges, in the primitive cell, 2 runs (4 atoms): 6 to 9 s each on 32 vCPUs (AMD EPYC).", "HSE06 relaxation, in the main cell, 7 runs: 6 to 29 s each on one H100.", "r²SCAN relaxation, in the large cell: 58 s on 32 vCPUs (AMD EPYC).", "r²SCAN relaxation, in the large cell, 2 runs: 6 to 8 s each on one H100."]}